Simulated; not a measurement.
{"formula": "BaVS3", "space_group": "Pnma", "property": "magnetic ground state among collinear orders", "method": {"name": "r²SCAN", "program": "dft", "known_error": "On insulators without a U in our tests, it told rightly whether a magnet has a net moment or is an antiferromagnet in 124 of 135, missed measured ordered moments by 0.4 μB on average, and gave an order to 9 of 22 that really have none. Its competing phases and elements may have used any of our builds. Put on one zero, their energies agreed within 0.13 meV per atom in nine of ten, but about one magnetic run in fifty ended in another state."}, "notes": ["The moments are spins alone, and a site's is that within a sphere whose radius is about 0.4 of its atom's shortest bond.", "A label such as S1 counts that element's sites, in the structure's order."], "caution": "Some of these results are doubtful; see the notes after them.", "structure": {"cell": {"a": 5.89, "b": 6.78, "c": 11.882}, "sites": [["Ba", "4c", 0.2952, 0.25, 0.085], ["V", "4c", -0.0089, 0.25, 0.7953], ["S", "4c", 0.3145, 0.25, 0.5475], ["S", "8d", 0.2088, 0.5202, 0.3111]], "relaxed_in": "r²SCAN", "starting_structure": "a calculated one from the Open Quantum Materials Database"}, "values": {"magnetic_order": "ferromagnetic", "kind_of_order_is_decided_in_this_method": false, "net_moment_μB_per_formula_unit": 1.0, "magnetisation_T": 0.098, "site_moments_μB": {"V": 0.91, "S1": -0.05, "S2": -0.03}, "list_of_orders": [{"order": "spins opposed in none of the V–V pairs at 3.14 Å, none at 5.89 Å and half at 5.93 Å", "energy_meV_per_magnetic_atom": -0.1}, {"order": "parallel spins", "energy_meV_per_magnetic_atom": 0}, {"order": "spins opposed in none of the V–V pairs at 3.14 Å, none at 5.89 Å and all at 5.93 Å", "energy_meV_per_magnetic_atom": 0.4}, {"order": "spins opposed in half of the V–V pairs at 3.14 Å, none at 5.89 Å and half at 5.93 Å", "energy_meV_per_magnetic_atom": 18.6}, {"order": "spins opposed in all of the V–V pairs at 3.14 Å, none at 5.89 Å and half at 5.93 Å", "energy_meV_per_magnetic_atom": 36}]}, "ground_state": {"method": "r²SCAN", "program": "dft", "energy_above_hull_meV_per_atom": 9}, "notes_on_the_results": {"notes": ["By their coarse meshes of k-points, the list's energies can be several meV off.", "The crystal's relaxation moved far from the starting structure.", "The magnetic order is undecided, since the lowest states are too close to rank with confidence. One of them has opposed spins and no net moment, and the values are for another.", "No state is clearly lower than this one, of those found from 12 collinear starts. The list's distances and energies, per V, are from rougher runs with fewer k-points, on the structure relaxed from parallel spins. With the full k-points, and relaxed only where that promised a gain, the best other state lies 0.1 meV per V lower. That is so slight that parallel spins are shown by convention. The gap depends on the order: in r²SCAN and on the same k-points, another state, with opposed spins and no net moment, has a gap that is 0.11 eV wider. The list leaves out further states, from +20 up.", "Without a U, the gap in r²SCAN of a compound with moments on an open d shell can be several times too narrow."]}}